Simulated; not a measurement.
{"formula": "Be2Ge2AsP3", "space_group": "C2", "property": "second-order optical susceptibility", "method": {"name": "r²SCAN perturbation theory to third order, for the electrons at low frequency with the ions held", "program": "The DFT code, with our own scripts for the figures over directions", "known_error": "In our tests on CdTe, ZnGeP₂, GaAs and ZnO, whose gaps in r²SCAN are under 1.5 eV, the largest entries were 1.2, 1.2, 1.35 and 3.2 times those measured with infrared light (ZnO's by Zu et al., arXiv:2304.14532), and a smaller entry was far rougher."}, "notes": ["The response has local fields but no excitons, and keeps r²SCAN's own gap, which is about 1.1 eV on its k-mesh, though a mesh can miss the band edges.", "d is half of χ⁽²⁾, in Voigt's notation with x along a, y along b and z normal to both. Symmetry, and Kleinman's at low frequency, gives the entries that aren't listed, and all change sign in the inverted crystal.", "A powder's d is Kurtz and Perry's root mean square over orientations, which ignores phase matching. The largest d is a size, without its sign."], "structure": {"cell": {"a": 11.739, "b": 5.235, "c": 5.241, "beta": 116.47}, "sites": [["Be", "4c", 0.1283, 0, 0.87], ["Ge", "4c", 0.1265, 0.513, 0.3815], ["As", "2a", 0, 0.2265, 0], ["P", "2b", 0, 0.7838, 0.5], ["P", "4c", 0.2499, 0.2571, 0.7739]], "relaxed_in": "r²SCAN", "starting_structure": "a calculated one from the Open Quantum Materials Database"}, "values": {"powder_d_pm_per_V": 29.3, "largest_d_with_pump_and_harmonic_polarised_alike_pm_per_V": 44.2, "light_polarised_for_that_d": "at θ = 73° from z and φ = 142° from x", "d_pm_per_V": {"d16": 29.3, "d14": -22.7, "d23": -22.1, "d22": 2.45}, "refractive_indices_for_light_polarised": {"at θ = 24° from z and φ = 0° from x": 3.13, "along b": 3.159, "at θ = 66° from z and φ = 180° from x": 3.176}, "miller_ratio_pm_per_V": 0.041}, "ground_state": {"method": "r²SCAN", "program": "dft", "energy_above_hull_meV_per_atom": 4, "magnetic_order": "none"}, "notes_on_the_results": {"notes": ["Miller's ratio is the powder's d over the cube of the mean linear susceptibility. The run bounds its own numerical error at 0.01 pm/V in an entry of d.", "The remaining notes are on the crystal's structure and ground state.", "At its size, the gap in r²SCAN is typically 20 to 40% too narrow, by our tests, and can be under half the real one."]}, "run_times": {"this_property": ["r²SCAN DFPT Raman tensors and χ⁽²⁾ with their ground state (8 atoms, 5×5×5 k-mesh, 10×10×10 k-mesh for the density and further k-points of its own for the field's response): 5.2 min on 16 vCPUs (AMD EPYC)."]}}